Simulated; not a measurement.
{"formula": "Pd3PtSb", "space_group": "C2/m", "property": "plasma frequency and Fermi velocity", "method": {"name": "r²SCAN", "program": "The DFT code and BoltzTraP2 26.3.1", "known_error": "In our tests on 28 metals, its plasma frequencies missed the measured ones by 13% in the median and were mostly too high, most of all in the magnets Fe and FeSn, at 1.7 and 2.6 times the measured."}, "notes": ["BoltzTraP2 interpolated the bands from 2684 irreducible k-points. The sums over the Fermi surface are at 300 K, without spin–orbit coupling. The plasma frequency is Drude's, unscreened. All electrons are taken to have one mean free path λ, which isn't calculated. Correlations that make electrons heavier are left out."], "structure": {"cell": {"a": 9.288, "b": 4.155, "c": 8.676, "beta": 101.38}, "sites": [["Pd", "4i", 0.1462, 0, 0.0246], ["Pd", "4i", 0.2856, 0, 0.7545], ["Pd", "4i", 0.3428, 0, 0.4525], ["Pt", "4i", 0.0339, 0, 0.3509], ["Sb", "4i", 0.4229, 0, 0.1791]], "relaxed_in": "r²SCAN", "starting_structure": "a calculated one from the Alexandria database"}, "values": {"plasma_frequency_eV": 4.51, "rms_fermi_velocity_1e5_m_per_s": 5.07, "resistivity_times_mean_free_path_1e-16_ohm_m2": 13.5, "lowest_plasma_frequency_eV": 3.41, "highest_plasma_frequency_eV": 4.99, "resistivity_times_mean_free_path_along_best_axis_1e-16_ohm_m2": 11.5, "resistivity_times_mean_free_path_along_worst_axis_1e-16_ohm_m2": 20.3}, "ground_state": {"method": "r²SCAN", "program": "dft", "energy_above_hull_meV_per_atom": 56, "magnetic_order": "none"}, "notes_on_the_results": {"notes": ["The plasma frequency is 4.99 eV along b, 4.95 at 13° from the normal to the bc plane and 3.41 at 13° from c, with a root mean square of 4.51. On their own k-mesh, these sums have 0.50 states per eV and atom at the Fermi level.", "The resistivity times λ is 11.5 × 10⁻¹⁶ Ω m² along b, 11.6 at 8° from the normal to the bc plane and 20.3 at 8° from c, with a harmonic mean of 13.5."]}, "run_times": {"this_property": ["r²SCAN single point with band energies, 9 runs (10 atoms, 300 k-points): from 12 s to 47 s (both of those: bands at 320 k-points) on 16 vCPUs, summing to 3.9 min.", "BoltzTraP2, band interpolation and Boltzmann transport, 4 runs (10 atoms, 5 bands): from 4 s (137 irreducible k-points) to 33 s (2,684 irreducible k-points) on 4 vCPUs (AMD EPYC), summing to 48 s.", "Together these used 65 vCPU-minutes."]}}